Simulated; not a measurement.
{"formula": "YHf2Ni9", "space_group": "R-3m", "property": "relaxed structure and formation energy", "method": {"name": "r²SCAN", "program": "dft", "known_error": "On magnetic metals in our tests, it missed measured formation enthalpies by 0.08 eV per atom and volumes by 2% on average. Its competing phases and elements may have used any of our builds. Put on one zero, their energies agreed within 0.13 meV per atom in nine of ten, but about one magnetic run in fifty ended in another state."}, "notes": ["A learned potential took the relaxation's first steps, and DFT finished it. No distortion of lower symmetry was looked for, except any that an order of spins or orbitals brings, so the crystal may be unstable against one.", "The values with spin–orbit coupling rest on a further run, with no atom moved and the spins started along c. All the others leave it out.", "The hull is built from a list of measured and predicted phases of these elements, in the same method. Most of those were relaxed by a learned potential and then loosely by DFT, which in a few left the potential's cell as it was.", "In our tests the cohesive energies of 22 transition metals missed by 0.4 eV per atom on average, and a compound carries its elements' errors in proportion.", "The states at the Fermi level are averaged over about 0.1 eV.", "A label such as Ni1 counts that element's sites, in the structure's order.", "The formation energy is relative to hcp Y (ferromagnetic in r²SCAN, unlike the real metal; the moments lower that metal by about 40 meV per Y atom), hcp Hf and ferromagnetic fcc Ni.", "Our list of phases has no other structure of this formula, so none was compared."], "caution": "Some of these results are doubtful; see the notes after them.", "structure": {"cell": {"a": 4.836, "c": 23.514}, "sites": [["Y", "3a", 0, 0, 0], ["Hf", "6c", 0, 0, 0.14], ["Ni", "3b", 0, 0, 0.5], ["Ni", "6c", 0, 0, 0.3338], ["Ni", "18h", 0.1642, 0.8358, 0.2478]], "relaxed_in": "r²SCAN", "before_relaxation": {"source": "a calculated one from the Alexandria database", "space_group": "R-3m", "cell": {"a": 4.882, "c": 23.754}, "sites": [["Y", "3a", 0, 0, 0], ["Hf", "6c", 0, 0, 0.1402], ["Ni", "3b", 0, 0, 0.5], ["Ni", "6c", 0, 0, 0.3337], ["Ni", "18h", 0.1642, 0.8358, 0.2474]]}}, "values": {"formation_energy_eV_per_atom": -0.41, "energy_above_hull_meV_per_atom": 40, "cohesive_energy_eV_per_atom": 5.3, "band_gap_eV": 0.0, "states_at_fermi_level_per_eV_per_atom": 0.77, "unenhanced_sommerfeld_coefficient_mJ_per_K2_per_mol_of_atoms": 1.81, "density_g_per_cm3": 10.19, "volume_Å3_per_atom": 13.23, "magnetic_order": "ferromagnetic", "kind_of_order_is_decided_in_this_method": false, "net_moment_μB_per_formula_unit": 0.63, "formation_energy_with_spin_orbit_eV_per_atom": -0.412, "band_gap_with_spin_orbit_eV": 0.0, "states_at_fermi_level_with_spin_orbit_per_eV_per_atom": 0.77, "dimensions_of_bonding": 3, "is_polar": false, "nearest_neighbours_Å": {"Ni–Ni": 2.38, "Hf–Ni": 2.74, "Y–Ni": 2.79}, "neighbours": {"Y": "18 Ni (6 at 2.79 and 12 at 3.15 Å) and 2 Hf at 3.29 Å", "Hf": "12 Ni (6 at 2.74, 3 at 2.86 and 3 at 2.88 Å), 3 Hf at 3.06 Å and 1 Y at 3.29 Å", "Ni1": "6 Ni at 2.38 Å and 6 Hf at 2.86 Å [icosahedron]", "Ni2": "9 Ni (6 at 2.45 and 3 at 2.79 Å) and 3 Y at 2.79 Å", "Ni3": "7 Ni (3 at 2.38 and 4 at 2.45 Å), 3 Hf (2 at 2.74 and 1 at 2.88 Å) and 2 Y at 3.15 Å [icosahedron]"}, "lowest_mixture_of_other_formulas": [{"formula": "HfNi3", "space_group": "P6_3/mmc", "share_of_atoms": 0.667, "formation_energy_eV_per_atom": -0.501}, {"formula": "YNi3", "space_group": "R-3m", "share_of_atoms": 0.333, "formation_energy_eV_per_atom": -0.349, "structure_is_from": "the Materials Project"}], "energy_above_that_mixture_meV_per_atom": 40}, "notes_on_the_results": {"notes": ["The magnetic order is undecided, since the lowest states are too close to rank with confidence. DFT often gives a metal weak moments that the real one lacks, so this one's may not be real."]}, "run_times": {"relaxation_and_ground_state": ["The learned potential PET-OMat, first guess at the structure, which DFT may not use (12 atoms): 7 s on 4 vCPUs (Intel Xeon).", "r²SCAN single point, 9 runs (12 atoms): from 22 s (242 k-points, light settings) to 52 s (242 k-points, spin-polarised, light settings) on 4 vCPUs (Intel Xeon), summing to 5.4 min.", "r²SCAN single point, 3 runs (12 atoms, spin-polarised): from 12 s (500 k-points) to 51 s (242 k-points, light settings) on 16 vCPUs, summing to 93 s.", "r²SCAN relaxation, 2 runs (12 atoms): 12 s (500 k-points, 4 steps) and 25 s (256 k-points, spin-polarised, 5 steps) on 16 vCPUs.", "r²SCAN single point with band energies (12 atoms, 500 k-points, bands at 154 k-points, spin-polarised): 70 s on 16 vCPUs (Intel Xeon).", "r²SCAN single point with density of states (12 atoms, 108 k-points, 864-point k-mesh for the density of states, spin-polarised): 15 s on 16 vCPUs (AMD EPYC).", "r²SCAN+SOC single point with density of states (12 atoms, 108 k-points, 864-point k-mesh for the density of states): 48 s on 16 vCPUs (Intel Xeon).", "Together these used 92 vCPU-minutes."]}}